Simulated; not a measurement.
{"formula": "RhCu2Zn6", "space_group": "C2/m", "property": "orbital make-up of the electronic states", "method": {"name": "r²SCAN, with Löwdin's projections of the states", "program": "our DFT code", "known_error": "In our tests on 61 crystals, our DFT code and VASP agreed within 0.05 eV on a centre and 1 point on a share nine times in ten, but another choice of orbitals often changes a share by 10 to 60% of itself, and typically moves a centre by 0.1 eV, or by 0.3 for an early metal's d and 0.7 for a metal's p."}, "notes": ["Our DFT code projects the states on free atoms' orbitals, made orthogonal by Löwdin's method, and our own script averages over energy, so counts and shares are approximate.", "A shell's centre is the mean energy of the middle 80% of its filled states, over all its element's atoms, and its marks are the means around their 10% and 90% points. Its count includes its share of the bonds, so a formally empty shell has one too.", "In our tests against measurement (in arXiv:1505.05245 and arXiv:2007.11150), r²SCAN put the d states of Zn and Cd 1.6 to 3.2 eV too high.", "Energies are from the Fermi level, and states are counted down to −12 eV, or −17 for Zn 3d. A shell may have gaps between its marks, so its centre is a mean and needn't be a level. Weight in a distant band can pull a mark far out, and the centre too.", "Densities of states are of both spins, and are converged to about 5%, except beside narrow peaks and in dips. Those at the Fermi level are averaged over about 0.1 eV, so beside a steep edge they take in its tail."], "caution": "Some of these results are doubtful; see the notes after them.", "structure": {"cell": {"a": 8.269, "b": 3.785, "c": 7.947, "beta": 107.75}, "sites": [["Rh", "2a", 0, 0, 0], ["Cu", "4i", 0.323, 0, 0.773], ["Zn", "4i", 0.0057, 0, 0.3274], ["Zn", "4i", 0.333, 0, 0.4409], ["Zn", "4i", 0.3375, 0, 0.1054]], "relaxed_in": "r²SCAN", "starting_structure": "a calculated one from the Alexandria database"}, "values": {"filled_shells": {"Rh 4d": {"electrons_per_atom": 8.8, "centre_eV": -2.4, "lower_mark_eV": -5.0, "upper_mark_eV": -1.0}, "Cu 3d": {"electrons_per_atom": 9.8, "centre_eV": -3.45, "lower_mark_eV": -4.5, "upper_mark_eV": -2.4}, "Zn 3d": {"electrons_per_atom": 10.0, "centre_eV": -7.85, "lower_mark_eV": -8.6, "upper_mark_eV": -7.2}}, "states_at_the_fermi_level_per_eV_per_atom": 0.26, "mean_states_per_eV_per_atom_in_ranges_from_the_fermi_level": {"−1.5 to 0 eV": 0.35, "−0.3 to 0 eV": 0.27, "0 to 0.3 eV": 0.29, "0 to 1.5 eV": 0.27}, "shares_at_the_fermi_level_percent": {"Rh 4d": 21, "Cu 3d": 6, "Zn 3d": 2, "the rest": 71}, "states_at_the_fermi_level_per_eV_per_atom_of_its_element": {"Rh 4d": 0.49, "Cu 3d": 0.072, "Zn 3d": 0.006}}, "ground_state": {"method": "r²SCAN", "program": "our DFT code", "energy_above_hull_meV_per_atom": 78, "magnetic_order": "none"}, "notes_on_the_results": {"notes": ["Within 1.5 eV of the Fermi level the density of states, per eV and atom and averaged over about 0.1 eV, is highest (0.62) at the lower end of that range. Within 1.5 eV of the Fermi level it is lowest (0.24) at +1.25 eV.", "The rest of the states lies in shells that aren't named, such as most elements' outer s, or in no orbital, as between the atoms. At the Fermi level it is so large that the named shells are a poor description. Most metals' empty p shells aren't projected on, so their neighbours' counts and shares take in part of that weight."]}, "run_times": {"this_property": ["Our DFT code, r²SCAN single point with density of states (9 atoms, 500 k-points, 3,249-point k-mesh for the density of states): 38 s on 16 vCPUs (AMD EPYC)."]}}